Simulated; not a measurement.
{"formula": "FeTaO4", "space_group": "Pbcn", "property": "altermagnetism and spin splitting", "method": {"name": "r²SCAN+U (U = 2.5 eV on Fe)", "program": "dft", "known_error": "Its classing of a given order agreed with a second analysis for all 137 antiferromagnets in our tests, and r²SCAN overstated the largest splitting by 40% in the one metal that we set against photoemission (Yang et al., arXiv:2405.12575)."}, "notes": ["These values belong to the calculated collinear order, which may well not be the real one, and another order would have others.", "In the calculated order, spins are opposed in all of the Fe–Fe pairs at 3.66 Å and in none at 4.68 Å. The real crystal's pattern can be another.", "The remaining notes are on the crystal's structure and ground state.", "In our tests on oxides, the gap in r²SCAN with a U missed measured ones by 0.5 eV on average, and was about as often too wide as too narrow.", "r²SCAN+U can choose the wrong magnetic order, or give one to a crystal that really has none."], "caution": "Some of these results are doubtful; see the notes after them.", "structure": {"cell": {"a": 4.678, "b": 5.633, "c": 10.066}, "sites": [["Fe", "4a", 0, 0, 0], ["Ta", "4c", 0, 0.332, 0.25], ["O", "8d", 0.2126, 0.2712, 0.0856], ["O", "8d", 0.2276, 0.0381, 0.3293]], "relaxed_in": "r²SCAN+U (U = 2.5 eV on Fe)", "starting_structure": "a calculated one from the Alexandria database"}, "values": {"is_altermagnet": true, "largest_spin_moment_within_a_sphere_μB": 4.02, "wave_type": "d", "mean_splitting_in_the_top_1_eV_of_filled_states_eV": 0.025, "mean_splitting_in_the_bottom_1_eV_of_empty_states_eV": 0.023, "largest_splitting_in_those_filled_states_eV": 0.144, "is_clearly_below_other_sorts_of_order": false, "best_other_order_less_best_altermagnet_meV_per_magnetic_atom": 0.3}, "measured": ["Measured on FeTaO4 (P42/mnm): ordered moment 2.96 μB (for Fe, 77 K)."], "ground_state": {"method": "r²SCAN+U", "program": "dft", "energy_above_hull_meV_per_atom": 10, "magnetic_order": "antiferromagnetic"}, "notes_on_the_results": {"notes": ["It is an altermagnet, of d-wave type. No translation or inversion takes one spin's atoms to the other's, but a twofold screw rotation does. So the two spins' bands are split, with a sign that changes across two surfaces through Γ. Of the orders that were searched, the best that isn't an altermagnet lies within 0.5 meV per Fe of it, which is too close to rank. That compares the best order of each sort on the structure and k-points of the search's rougher runs, and so leaves out what each gains by relaxing. An order that alternates from cell to cell is no altermagnet. For each of the 7 distinct ways to double the cell, the one that is most like this order was also run, with no atom moved from this order's own relaxed structure. The lowest of those, which alternates across the (001) planes, lies within 0.5 meV per Fe of it, which is too close to rank. The energy that is given for the best other order counts the lowest of the doubled cells too.", "The splittings leave out spin–orbit coupling, and are between each band and the same band of the other spin at its k-point. A mean splitting is over a mesh of 251 k-points that is skewed to keep off the planes where symmetry allows no splitting. The largest splitting found in the top 1 eV of the filled states is 0.14 eV, between −0.97 and −0.83 eV from the valence top, at a point near k = (0.37, 0.04, 0.32). Bands are paired in order of energy, which understates a splitting where they cross. Here k is in the reciprocal axes of the conventional cell.", "The remaining notes are on the crystal's structure and ground state.", "The crystal lies 10 meV per atom above another structure of this formula, one from the Materials Project in space group P2/c."]}, "run_times": {"this_property": ["r²SCAN+U single point with band energies (24 atoms, 150 k-points, bands at 125 k-points, spin-polarised): 23 s on 16 vCPUs (AMD EPYC).", "r²SCAN+U single point, 8 runs (spin-polarised): from 10 s (24 atoms, 96 k-points) to 78 s (48 atoms, 48 k-points) on 16 vCPUs, summing to 4.3 min.", "Together these used 75 vCPU-minutes."]}}